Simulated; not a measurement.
{"formula": "SrCu2(BO3)2", "space_group": "I4/mcm", "property": "effective masses", "method": {"name": "r²SCAN without spin–orbit coupling or phonons, as the bare bands' conductivity masses, averaged over each edge's carriers at 300 K", "program": "The DFT code and BoltzTraP2 26.3.1", "known_error": "We have no test on magnets or on bands as narrow as its holes', whose masses depend strongly on the functional, and whose real carriers often hop as small polarons."}, "notes": ["A carrier's mass is the harmonic mean over directions.", "The distance to the next band is the least at one k-point, among the states within 0.1 eV of the edge.", "The masses are averaged over magnetic domains.", "The moments are held in their order, which a real crystal may have lost at 300 K. Another order, even of nearly the same energy, can halve or double a heavy mass.", "Values are capped at 50 mₑ. A heavier mass is only rough, and the interpolation's noise can make it far too light.", "Coordinates of k are in the reciprocal axes of the conventional cell.", "The remaining notes are on the crystal's structure and ground state.", "A non-collinear magnetic order, of which none was calculated, may be lower.", "r²SCAN can choose the wrong magnetic order, or give one to a crystal that really has none."], "caution": "Some of these results are doubtful; see the notes after them.", "structure": {"cell": {"a": 9.018, "c": 6.652}, "sites": [["Sr", "4a", 0, 0, 0.25], ["Cu", "8h", 0.1146, 0.6146, 0], ["B", "8h", 0.2959, 0.7959, 0], ["O", "8h", 0.4026, 0.9026, 0], ["O", "16k", 0.1461, 0.8276, 0]], "relaxed_in": "r²SCAN", "starting_structure": "a measured one from the Crystallography Open Database"}, "values": {"electron_mass_mₑ": 2.3, "electron_masses_by_direction_mₑ": {"in the ab plane": 1.6, "along c": 18}, "electron_density_of_states_mass_mₑ": 3.2, "effective_density_of_conduction_states_at_300_K_per_cm3": 1.4e+20, "conduction_bottom_at": "zone-boundary point k = (1, 0, 0)", "distance_to_the_next_conduction_band_of_its_spin_eV": 0.37, "hole_mass_mₑ": 4.9, "hole_masses_by_direction_mₑ": {"in the ab plane": 3.3, "along c": "over 50"}, "hole_density_of_states_mass_mₑ": 11, "effective_density_of_valence_states_at_300_K_per_cm3": 9.4e+20, "valence_top_at": "near k = (0.42, 0, 0)", "distance_to_the_next_valence_band_of_its_spin_eV": 0.13}, "ground_state": {"method": "r²SCAN", "program": "dft", "energy_above_hull_meV_per_atom": 35, "magnetic_order": "antiferromagnetic"}, "notes_on_the_results": {"notes": ["The valence band comes within 0.02 eV of its top at the zone-boundary point k = (0.5, 0, 0.5) too.", "Holes, whose edge lies at a point near k = (0.42, 0, 0): 3.29 mₑ in the ab plane and 140 along c, with a harmonic mean of 4.87. Their band comes within 0.02 eV of that edge at the zone-boundary point k = (0.5, 0, 0.5). Their density-of-states mass, with all bands and valleys, is 11.2 mₑ. At the edge's own wavevector, the next band of its spin lies 0.45 eV lower. Among the states within 0.1 eV of the edge, that vertical distance falls to about 0.13 eV.", "The gap of these bands, 1.48 eV, is well under HSE06's, 3.85, but HSE06 can overstate the gaps of such compounds, so either may be the nearer.", "The remaining notes are on the crystal's structure and ground state.", "Without a U, the gap in r²SCAN of a compound with moments on an open d shell can be several times too narrow."]}, "run_times": {"this_property": ["r²SCAN single point with band energies, 7 runs (22 atoms, 144 k-points, spin-polarised): from 20 s (bands at 1 k-point) to 1.7 min (bands at 320 k-points) on 16 vCPUs (AMD EPYC), summing to 8.1 min.", "BoltzTraP2, band interpolation and Boltzmann transport (22 atoms, 8 bands, 604 irreducible k-points): 26 s on 4 vCPUs (AMD EPYC).", "Together these used 2.2 vCPU-hours."]}}